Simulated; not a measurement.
{"formula": "BaSn2P2", "space_group": "P4_2mc", "property": "electric field gradients and quadrupole couplings", "method": {"name": "r²SCAN+rVV10", "program": "dft", "known_error": "In our tests on 74 crystals, 83 quadrupole couplings of various elements lay typically 10% from the measured ones, and within 25% four times in five, though small ones can be far off."}, "notes": ["The gradients are for atoms at rest. Vzz is the tensor's principal value of largest size. A coupling is the size of eQVzz/h, for the isotope's tabulated quadrupole moment Q (Stone, IAEA, INDC(NDS)-0833, 2021). A site's number counts its element's sites in the structure's order.", "Spin–orbit coupling is left out, which can move the gradients at and beside Sn. In our tests it moved some heavy elements' by next to nothing, and Bi's in Bi₂Se₃ by over half."], "caution": "Some of these results are doubtful; see the notes after them.", "structure": {"cell": {"a": 8.089, "c": 9.082}, "sites": [["Ba", "2a", 0, 0, 0], ["Ba", "2c", 0, 0.5, 0.0325], ["Sn", "4e", 0.1719, 0.5, 0.6298], ["Sn", "4e", 0.3236, 0.5, 0.3587], ["P", "8f", 0.2265, 0.2303, 0.759]], "relaxed_in": "r²SCAN+rVV10", "starting_structure": "a guess, made by putting other elements into another crystal's structure, and relaxing or resizing it with learned potentials"}, "values": {"sites": {"Ba1": {"Vzz_1e21_V_per_m2": -3.19, "asymmetry": 0.27, "Vzz_axis": "along c", "isotope": "137Ba", "quadrupole_coupling_size_MHz": 18.2, "highest_NQR_line_MHz": 9.2}, "Ba2": {"Vzz_1e21_V_per_m2": -1.71, "asymmetry": 0.92, "Vzz_axis": "along c", "isotope": "137Ba", "quadrupole_coupling_size_MHz": 9.77, "highest_NQR_line_MHz": 5.52}, "Sn1": {"Vzz_1e21_V_per_m2": -6.97, "asymmetry": 0.24}, "Sn2": {"Vzz_1e21_V_per_m2": -3.69, "asymmetry": 0.88}, "P": {"Vzz_1e21_V_per_m2": -7.47, "asymmetry": 0.3}}}, "ground_state": {"method": "r²SCAN+rVV10", "program": "dft", "energy_above_hull_meV_per_atom": 55, "magnetic_order": "none"}, "notes_on_the_results": {"notes": ["Where the asymmetry is near 1, Vzz's sign and axis say little.", "The remaining notes are on the crystal's structure and ground state.", "Another structure of this formula, one from Alexandria in space group R-3m, lies 49 meV per atom below the crystal.", "At its size, the gap in r²SCAN+rVV10 is typically 20 to 40% too narrow, by our tests, and can be under half the real one."]}, "run_times": {"this_property": ["r²SCAN+rVV10 single point with electric field gradients (20 atoms, 64 k-points): 62 s on 4 vCPUs (Intel Xeon)."]}}